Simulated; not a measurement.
{"material": "amorphous SiO₂/largely crystalline HfO₂ with an oxide layer of 50% Ga and 50% In", "family": "dipole layers between amorphous silica and largely crystalline hafnia", "design": {"dopant": "Ga", "codopant": "In", "share": 50}, "added_cations_1e14_per_cm2": {"Ga": 3.63, "In": 3.63}, "method": "Learned potentials made this structure. NEP89 quenched the two films, and PET-MAD relaxed them, and then, with every mass set to 25 u, melted the middle of the stack at 5000 K, held it at 3200 K for 4.5 ps, cooled it to 1400 K in 9 ps and then to 100 K, and relaxed it. r²SCAN at 500 eV (PAW, Γ point, dipole correction) then relaxed it for up to 12 steps, towards 0.12 eV/Å. Atoms tagged 0 stayed where the potentials put them, and those tagged 2 moved as one body. The undoped stacks' and crystalline oxides' values were calculated beforehand in the DFT code, with the same PAW files. A threshold shift is the vacuum step of a blank, which is the same stack with a layer of HfO₂, less this stack's.", "check_against_measurements": "This method missed its check: for six elements, differences between mean shifts were 0.32 V off, where 0.25 was allowed and predicting no change gives 0.44. That supports a large change's direction, and not its size. The other quantities are unchecked. No measured shift was compared for Ga. No measured shift was compared for In.", "limits": "There is no silicon channel, gate metal or fixed charge, and the layer was put at the interface by hand. The potentials have no explicit long-range electrostatics. PET-MAD's energies favour large dipoles more than r²SCAN's do, so it probably exaggerates differences between layers. The slab's free faces can set its gap. The melt's height is fixed by an assumed volume for each oxide, which the added thickness mostly repeats.", "note": "This is one small glass. Its step scatters from glass to glass by 0.6 to 1.2 V, depending on the layer, so only the mean of many is a prediction. A state's shares are as the DFT code divides it among the atoms, and another division would give other shares.", "zero_of_the_shifts": "The blank only adds HfO₂ to HfO₂, which should shift nothing, yet its vacuum step lies 0.26 ± 0.05 V from that of the stack with no layer, for an unknown cause. So the zero of these shifts is unsure by about that much, and those from the blank were mostly more negative than the measured ones. This layer's mean shift is negative from the blank and positive from the stack with no layer, so the calculation doesn't show which way it moves a threshold.", "threshold_shift_of_all_cells_V": {"mean": -0.091, "standard_error": 0.069, "cells": 128, "mean_from_the_stack_with_no_layer": 0.173}, "r2SCAN": {"vacuum_step_hafnia_less_silica_eV": -1.63, "slab_gap_eV": 2.586, "highest_filled_state_shares": {"Si": 0.04, "O": 0.96, "Hf": 0.0, "Ga": 0.0, "In": 0.0}, "lowest_empty_state_shares": {"Si": 0.02, "O": 0.54, "Hf": 0.02, "Ga": 0.07, "In": 0.35}, "threshold_shift_V": 0.238, "largest_force_left_eV_per_angstrom": 0.08, "dopants": {"Ga": {"effective_coordination_number": 4.41, "oxygen_bond_angstrom": 1.886, "share_of_its_oxygens_on_Si": 0.19, "share_of_its_oxygens_on_Hf": 0.69}, "In": {"effective_coordination_number": 4.05, "oxygen_bond_angstrom": 2.084, "share_of_its_oxygens_on_Si": 0.5, "share_of_its_oxygens_on_Hf": 0.36}}, "Si_O_Si_bridges": 45, "oxygens_on_one_Si": 7, "O_O_bonds": 0}, "structure_from_the_learned_potentials": {"cell_angstrom": [10.5, 10.5, 29.0], "elements": "Si O O O O O O O O O Si Si O Si O O O O O Si O O Si Si Si O O Si O O O O O Si Si Si Si O O O Si O Si O O Si O Si O O O O O O O Si Si O O Si O Si Si O O Si O O O O O Si Hf Hf O Hf Hf O O O Hf O Hf O O O O O O O O O O O Hf Hf O O O O O O O O O O O Hf O O O Hf O Hf Hf O Hf O O Hf O Hf Hf O O Hf O O Hf O O Hf Hf O Hf O O O Hf O Hf O O Hf Ga O O In O In O O O In Ga O In O O O Ga O O Ga", "tags": "01001000000011111010000110011010001111010101011010101011001001100001111011121212221222222221112211222112122112121211121212221112211121211112122111111111111111111111", "positions_angstrom": [[1.001, 0.464, 6.38], [0.666, 10.038, 10.659], [0.733, 9.462, 5.753], [10.414, 1.648, 6.038], [1.971, 6.42, 11.54], [9.079, 9.995, 8.717], [3.467, 5.588, 7.592], [7.79, 6.24, 5.392], [2.524, 7.428, 5.767], [0.857, 7.606, 7.705], [3.625, 1.691, 6.843], [9.263, 5.832, 5.974], [7.737, 0.669, 12.147], [2.571, 7.275, 12.751], [5.265, 1.888, 13.041], [5.849, 3.975, 11.508], [7.374, 5.804, 12.396], [1.061, 4.887, 7.941], [1.816, 0.263, 13.157], [0.24, 6.236, 8.334], [2.949, 3.075, 7.33], [9.174, 3.035, 8.071], [0.988, 7.881, 6.102], [7.39, 4.462, 11.535], [2.19, 3.331, 11.075], [4.939, 6.402, 5.444], [7.831, 2.153, 6.014], [0.985, 0.695, 11.853], [0.021, 6.28, 9.914], [4.55, 7.909, 7.524], [4.799, 1.86, 10.341], [6.599, 3.22, 8.071], [0.977, 0.293, 7.986], [2.572, 4.368, 8.204], [8.852, 1.783, 11.337], [10.448, 0.188, 9.294], [0.532, 5.718, 11.335], [7.784, 9.045, 10.535], [10.41, 6.859, 5.382], [3.782, 8.065, 12.044], [3.802, 6.824, 6.559], [7.692, 2.281, 10.223], [9.294, 2.764, 6.448], [7.972, 4.715, 10.015], [5.089, 1.95, 6.176], [5.019, 8.498, 11.083], [2.797, 4.016, 9.737], [7.906, 3.385, 9.048], [10.104, 1.411, 12.399], [3.947, 0.714, 8.077], [6.086, 8.956, 12.281], [9.305, 6.053, 7.599], [9.895, 1.535, 10.014], [6.349, 5.993, 7.554], [1.893, 1.764, 10.993], [4.853, 2.71, 11.726], [7.565, 9.588, 9.048], [6.233, 4.165, 5.617], [8.737, 8.924, 13.013], [6.339, 5.727, 5.947], [6.504, 0.295, 8.822], [4.955, 0.574, 9.354], [7.607, 9.512, 12.057], [2.498, 0.951, 5.932], [7.126, 8.416, 8.028], [6.422, 2.822, 6.484], [9.533, 4.225, 5.722], [10.037, 6.121, 12.512], [5.539, 7.423, 9.917], [3.434, 3.465, 12.121], [4.538, 9.79, 10.242], [5.906, 7.376, 8.259], [1.821, 2.77, 19.415], [8.88, 2.761, 19.403], [8.733, 9.639, 18.033], [8.827, 6.964, 23.189], [5.337, 8.133, 19.452], [1.823, 8.219, 21.605], [1.716, 4.247, 18.027], [1.826, 0.244, 21.8], [3.576, 9.631, 22.089], [5.326, 8.219, 21.607], [5.286, 8.521, 16.145], [0.079, 5.815, 23.613], [3.576, 3.008, 23.56], [8.826, 5.492, 21.803], [0.076, 8.254, 23.562], [5.324, 2.968, 21.604], [7.072, 3.007, 23.559], [7.075, 8.257, 23.564], [3.577, 0.568, 23.613], [7.204, 9.294, 16.078], [3.648, 4.14, 19.75], [7.055, 6.871, 19.277], [3.576, 4.38, 22.088], [0.076, 9.629, 22.091], [9.195, 7.17, 14.99], [5.793, 7.019, 14.888], [0.076, 3.006, 23.558], [7.075, 0.567, 23.618], [1.826, 2.969, 21.604], [0.038, 9.412, 19.877], [8.8, 4.437, 18.066], [3.577, 5.817, 23.616], [3.643, 9.404, 19.882], [8.825, 8.219, 21.607], [5.328, 0.243, 21.799], [0.135, 0.177, 18.169], [4.833, 7.152, 17.517], [5.325, 5.494, 21.8], [1.839, 1.419, 17.799], [7.075, 9.63, 22.093], [0.001, 9.721, 16.103], [1.827, 6.964, 23.187], [5.32, 2.761, 19.482], [0.094, 1.622, 19.672], [7.225, 0.557, 17.478], [8.825, 0.243, 21.804], [7.043, 1.613, 19.256], [5.326, 1.715, 23.187], [3.635, 6.836, 19.689], [8.826, 1.715, 23.189], [5.325, 6.965, 23.189], [7.074, 5.818, 23.613], [1.87, 9.454, 18.097], [3.512, 0.219, 18.185], [1.819, 6.683, 17.873], [0.076, 0.567, 23.614], [1.827, 1.716, 23.187], [7.059, 9.237, 20.028], [0.095, 6.863, 19.857], [1.886, 8.0, 19.493], [7.074, 4.38, 22.088], [4.988, 1.777, 17.585], [0.077, 4.38, 22.088], [3.038, 6.391, 13.997], [7.109, 4.016, 20.055], [0.809, 4.119, 11.403], [8.797, 8.169, 19.491], [1.829, 5.494, 21.797], [0.093, 5.568, 18.377], [3.572, 8.258, 23.559], [8.825, 2.969, 21.605], [3.469, 5.457, 18.098], [5.527, 3.212, 16.401], [9.033, 1.572, 17.675], [9.296, 7.156, 17.686], [7.084, 2.206, 13.825], [3.604, 9.653, 15.907], [4.568, 5.29, 14.505], [3.588, 1.587, 19.709], [8.294, 3.239, 12.357], [3.979, 4.342, 16.236], [7.566, 6.084, 14.356], [10.005, 7.699, 13.362], [5.427, 9.682, 17.96], [1.738, 9.757, 14.912], [5.743, 4.294, 17.989], [1.331, 8.148, 13.487], [0.049, 4.132, 19.932], [7.217, 5.211, 18.634], [6.394, 4.224, 14.802], [6.837, 1.818, 15.846], [9.015, 8.511, 16.344]]}, "structure_after_r2SCAN": {"cell_angstrom": [10.5, 10.5, 29.0], "elements": "Si O O O O O O O O O Si Si O Si O O O O O Si O O Si Si Si O O Si O O O O O Si Si Si Si O O O Si O Si O O Si O Si O O O O O O O Si Si O O Si O Si Si O O Si O O O O O Si Hf Hf O Hf Hf O O O Hf O Hf O O O O O O O O O O O Hf Hf O O O O O O O O O O O Hf O O O Hf O Hf Hf O Hf O O Hf O Hf Hf O O Hf O O Hf O O Hf Hf O Hf O O O Hf O Hf O O Hf Ga O O In O In O O O In Ga O In O O O Ga O O Ga", "tags": "01001000000011111010000110011010001111010101011010101011001001100001111011121212221222222221112211222112122112121211121212221112211121211112122111111111111111111111", "positions_angstrom": [[1.001, 0.464, 6.38], [0.677, 9.999, 10.618], [0.733, 9.462, 5.753], [10.414, 1.648, 6.038], [2.074, 6.324, 11.394], [9.079, 9.995, 8.717], [3.467, 5.588, 7.592], [7.79, 6.24, 5.392], [2.524, 7.428, 5.767], [0.857, 7.606, 7.705], [3.625, 1.691, 6.843], [9.263, 5.832, 5.974], [7.854, 0.621, 12.089], [2.698, 7.091, 12.653], [5.348, 1.83, 13.057], [5.907, 3.936, 11.61], [7.482, 5.79, 12.323], [1.061, 4.887, 7.941], [1.906, 0.174, 13.062], [0.24, 6.236, 8.334], [2.949, 3.075, 7.33], [9.174, 3.035, 8.071], [0.988, 7.881, 6.102], [7.459, 4.433, 11.509], [2.268, 3.267, 11.032], [4.939, 6.402, 5.444], [7.831, 2.153, 6.014], [1.06, 0.644, 11.794], [0.018, 6.259, 9.91], [4.55, 7.909, 7.524], [4.852, 1.839, 10.34], [6.599, 3.22, 8.071], [0.977, 0.293, 7.986], [2.572, 4.368, 8.204], [8.959, 1.782, 11.278], [10.46, 0.165, 9.271], [0.618, 5.63, 11.264], [7.798, 8.989, 10.506], [10.41, 6.859, 5.382], [3.892, 7.974, 12.039], [3.802, 6.824, 6.559], [7.744, 2.253, 10.199], [9.294, 2.764, 6.448], [7.957, 4.714, 9.978], [5.089, 1.95, 6.176], [5.098, 8.475, 11.089], [2.874, 3.996, 9.722], [7.906, 3.385, 9.048], [10.2, 1.391, 12.35], [3.947, 0.714, 8.077], [6.169, 8.952, 12.293], [9.305, 6.053, 7.599], [9.974, 1.548, 9.963], [6.349, 5.993, 7.554], [1.988, 1.697, 10.931], [4.914, 2.637, 11.744], [7.565, 9.588, 9.048], [6.233, 4.165, 5.617], [8.896, 8.872, 12.91], [6.339, 5.727, 5.947], [6.504, 0.295, 8.822], [4.959, 0.55, 9.348], [7.706, 9.455, 12.03], [2.498, 0.951, 5.932], [7.126, 8.416, 8.028], [6.422, 2.822, 6.484], [9.533, 4.225, 5.722], [10.161, 6.001, 12.473], [5.576, 7.4, 9.916], [3.491, 3.401, 12.116], [4.58, 9.766, 10.26], [5.906, 7.376, 8.259], [2.127, 2.437, 19.138], [9.186, 2.434, 19.116], [9.014, 9.324, 17.793], [9.15, 6.594, 22.901], [5.65, 7.824, 19.152], [2.147, 7.848, 21.316], [2.044, 3.924, 17.758], [2.15, -0.127, 21.511], [3.899, 9.26, 21.8], [5.649, 7.848, 21.318], [5.545, 8.284, 15.858], [0.402, 5.444, 23.324], [3.899, 2.637, 23.271], [9.15, 5.121, 21.514], [0.4, 7.884, 23.273], [5.648, 2.597, 21.315], [7.395, 2.636, 23.27], [7.399, 7.886, 23.276], [3.901, 0.197, 23.325], [7.462, 9.026, 15.821], [3.951, 3.802, 19.477], [7.366, 6.543, 18.969], [3.9, 4.009, 21.8], [0.4, 9.258, 21.802], [9.389, 6.986, 14.819], [5.944, 6.763, 14.623], [0.4, 2.635, 23.269], [7.398, 0.196, 23.329], [2.15, 2.598, 21.315], [0.352, 9.055, 19.594], [9.11, 4.116, 17.775], [3.9, 5.446, 23.327], [3.95, 9.055, 19.597], [9.149, 7.848, 21.318], [5.651, -0.128, 21.51], [0.442, -0.144, 17.922], [5.134, 6.914, 17.245], [5.648, 5.123, 21.511], [2.122, 1.102, 17.526], [7.399, 9.259, 21.804], [0.261, 9.477, 15.886], [2.151, 6.593, 22.898], [5.595, 2.443, 19.203], [0.396, 1.286, 19.418], [7.524, 0.256, 17.215], [9.148, -0.128, 21.515], [7.317, 1.297, 18.964], [5.65, 1.344, 22.898], [3.957, 6.495, 19.402], [9.149, 1.344, 22.9], [5.649, 6.594, 22.9], [7.398, 5.447, 23.324], [2.174, 9.13, 17.817], [3.81, -0.09, 17.913], [2.132, 6.367, 17.582], [0.4, 0.196, 23.325], [2.151, 1.345, 22.898], [7.376, 8.894, 19.745], [0.426, 6.502, 19.591], [2.207, 7.658, 19.201], [7.398, 4.01, 21.8], [5.165, 1.547, 17.321], [0.4, 4.009, 21.799], [3.177, 6.125, 13.827], [7.427, 3.681, 19.758], [0.868, 4.028, 11.327], [9.105, 7.82, 19.224], [2.152, 5.123, 21.508], [0.416, 5.242, 18.095], [3.896, 7.887, 23.27], [9.149, 2.598, 21.316], [3.78, 5.14, 17.811], [5.736, 2.959, 16.154], [9.339, 1.253, 17.415], [9.63, 6.845, 17.435], [7.265, 2.051, 13.688], [3.887, 9.46, 15.68], [4.781, 5.01, 14.139], [3.878, 1.243, 19.466], [8.423, 3.219, 12.27], [4.238, 4.109, 15.925], [7.783, 5.865, 14.284], [10.146, 7.62, 13.23], [5.728, 9.434, 17.701], [2.01, 9.584, 14.75], [5.998, 4.025, 17.732], [1.489, 7.986, 13.388], [0.357, 3.782, 19.636], [7.526, 4.88, 18.339], [6.665, 4.01, 14.647], [7.086, 1.57, 15.669], [9.291, 8.267, 16.159]]}, "run_times": ["melt and quench of 2 cells with the learned potential PET-MAD, 64 runs (164 atoms): 2,065 to 4,685 s each on 4 vCPUs (AMD EPYC, Intel Xeon).", "r²SCAN relaxation, 128 runs (164 atoms): 97 to 764 s each on 16 vCPUs (AMD EPYC, Intel Xeon).", "HSE06 single point, 4 runs (164 atoms): 404 to 773 s each on 16 vCPUs (AMD EPYC, Intel Xeon)."]}